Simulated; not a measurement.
{"step": "CHCHC* → CHC* + CH*", "face": "Ir(100)", "about": "Part of a network of reactions for the thermal atomic layer deposition of Ir on itself. The slab was cut from the crystal at rev-vdW-DF2's lattice (a = 3.859 Å), and is 7.7 Å thick, with its lowest 60% of atoms held. In rev-vdW-DF2 its surface energy is 22% above that of the lowest face that was tried, (111). In rev-vdW-DF2's tests of this slab with Cl, CO and an adatom, a finer k-mesh than the energies' moved an energy of adsorption by up to 0.009 eV (0.5%), a wider cell (where the site was the same) by 0.02 eV (0.9%), and more held layers by 0.06 eV (3.3%), where the percentages are of those energies' mean size. This face is as it was cut. A real clean Ir(100) takes on a denser, nearly hexagonal top layer, which many adsorbates undo, and which wasn't calculated.", "method": "Plane-wave PAW DFT in our DFT code. rev-vdW-DF2 made the structures and vibrations, from starts that learned potentials proposed, and r²SCAN+rVV10, optB88-vdW and RPBE are single points on those structures. optB88-vdW is close kin to rev-vdW-DF2, so their agreement shows little, and RPBE has no dispersion, so it binds large fragments too weakly. A star marks what is adsorbed. Each fragment is alone in its cell on a clean face, where a film that grows is crowded and rough. Energies are electronic, with no zero-point energy unless they say so. The slab is Ir80, with its lowest 48 atoms held, in a cell of 1.19 nm² by 25 Å, with a dipole correction. Its k-mesh is 2×2 shifted for structures and 3×3 shifted for energies, which are extrapolated from a Gaussian smearing of 0.2 eV. Each energy had a search for lower electronic states. rev-vdW-DF2's also tested for a magnet, and the other methods have spin only where it found one. Wavenumbers are with the slab held still, so by the reduced mass the stretch of a bond to one of its atoms is too low, by up to about half where that atom is much the lighter. Reactants and products are each at their lowest found, and apart, from runs that aren't among those timed here. Atoms count as bonded within 1.22 times the sum of their covalent radii plus 0.1 Å, and hollows of different stacking aren't told apart.", "search": "The learned potential PET-MAD began 18 scans and 40 guesses with the bonds half made, and refined the lowest, which it also tried at 24 other places. Another learned potential climbed from 32 copies of the lowest tops. DFT tried 3 of the lowest paths, and a lower one may exist. Moves between sites and conformers are taken to be faster than the step. One calculator jumped between all these structures, which is the likely cause of any warning on its trajectory's energy.", "known_errors": ["Against 15 barriers of small molecules on Ru, Rh, Ir and NiAl, derived from measurements (three are those of functionals that match molecular beams, one of them RPBE), the mean absolute error was 0.41 eV (46% of the mean size) in rev-vdW-DF2, 0.50 (55%) in r²SCAN+rVV10, 0.35 (39%) in optB88-vdW and 0.16 (18%) in RPBE. On average rev-vdW-DF2 put the 7 from the gas 0.56 eV (77%) too low, the 5 splittings on the surface 0.29 eV (31%) too low and the 3 recombinations 0.28 eV (22%) too high. In rev-vdW-DF2, 29 differences between them of over 0.2 eV (0.87 on average) were 58% off, and 86% had the right sign. So rev-vdW-DF2 missed our pass mark (0.2 eV and 25%, with differences under 50% off and 85% right in sign). RPBE met it. Trends between faces are barely tested. No measured case had a halogen, a precursor or a large ligand, or was on Mo or a silicide.", "A random 162 steps were searched again on PET-MAD alone, about three times as hard and from another seed. In rev-vdW-DF2 its top was over 0.1 eV lower (about 14% of a typical barrier) in 24, and that much higher in 11. Only 10 of the lower ones were converged saddles that lead to the products, and those were at most 0.5 eV lower.", "As a test of the program alone, VASP made r²SCAN+rVV10 single points on the same structures for 1099 steps of smaller fragments without spin. Its barriers differed from our DFT code's by a mean 0.004 eV (0.6% of their mean size), and by at most 0.03."], "outcome": "The top is a saddle that was converged on DFT's forces, with a negative curvature along its mode. DFT relaxations from its two sides gave the structures before and after it. Those could stop at 0.05 eV/Å, so either may be a shelf and no true minimum.", "top_above_the_reactants_eV": {"rev-vdW-DF2": 1.01, "r²SCAN+rVV10": 0.97, "optB88-vdW": 1.04, "RPBE": 1.05, "range": "0.08 eV, 8% of their mean size (0.07 eV without RPBE)"}, "reaction_energy_eV": {"rev-vdW-DF2": -0.79, "r²SCAN+rVV10": -0.9, "optB88-vdW": -0.67, "RPBE": -0.76, "range": "0.23 eV, 29% of their mean size (0.23 eV without RPBE)", "signs": "agree"}, "rates": {"about": "By transition-state theory, at kT/h over the highest in free energy of the top and the two sides, with no tunnelling, diffusion or count of equivalent paths. Where two fragments meet, a constant is per site, and is to be multiplied by both coverages. The adsorbate's atoms vibrate harmonically on a rigid slab, with imaginary modes and those under 50 cm⁻¹ raised to that, which understates the entropy of what is loosely bound.", "°C": [200, 300, 400], "forward": {"rev-vdW-DF2_zero_point_change_to_the_top_eV": -0.09, "rev-vdW-DF2_prefactor_over_the_top_at_300_°C_per_s": "8.0e+12", "log10_rate_constant_per_s": {"rev-vdW-DF2": [3.0, 4.8, 6.1], "r²SCAN+rVV10": [3.4, 5.1, 6.3], "optB88-vdW": [2.7, 4.5, 5.8], "RPBE": [2.6, 4.5, 5.8], "range": [0.8, 0.6, 0.5], "range_without_RPBE": [0.7, 0.6, 0.5]}}, "backward": {"rev-vdW-DF2_zero_point_change_to_the_top_eV": 0.02, "rev-vdW-DF2_prefactor_over_the_top_at_300_°C_per_s": "4.8e+12", "log10_rate_constant_per_s": {"rev-vdW-DF2": [-6.7, -3.3, -0.9], "r²SCAN+rVV10": [-7.4, -3.9, -1.5], "optB88-vdW": [-5.8, -2.6, -0.3], "RPBE": [-6.7, -3.3, -1.0], "range": [1.6, 1.3, 1.2], "range_without_RPBE": [1.6, 1.3, 1.2]}}}, "in_rev-vdW-DF2": {"apart": {"CHCHC*": "C to 2 Ir (×2); C to 1 Ir", "CH*": "C to 4 Ir", "CHC*": "C to 2 Ir (×2)"}, "along_the_path": {"before": {"eV_against_the_top_on_the_structures_mesh": -1.02, "parting_C2–C4_Å": 1.42, "bonded": "C to 2 Ir (×2); C to 1 Ir"}, "top": {"eV_against_the_top_on_the_structures_mesh": 0.0, "parting_C2–C4_Å": 1.99, "bonded": "C to 2 Ir (×3)"}, "after": {"eV_against_the_top_on_the_structures_mesh": -1.58, "parting_C2–C4_Å": 3.05, "bonded": "C to 2 Ir (×2); C to 4 Ir"}}, "at_the_top": {"bonds_to_the_slab_Å": {"C1–Ir(s)": [1.88, 2.03], "C2–Ir(s)": [2.17, 2.18], "C4–Ir(s)": [1.95, 1.98]}, "own_bonds_Å": {"C1–C2": 1.41, "C2–H3": 1.09, "C4–H5": 1.1}, "bader_charge_e": -0.59, "bader_charges_e": {"C1": -0.31, "C2": -0.21, "H3": 0.11, "C4": -0.29, "H5": 0.11}, "work_function_eV": {"clean": 5.81, "with_it": 5.32}, "d_band_centre_of_the_bonded_atoms_when_clean_eV": -2.02, "largest_move_of_a_slab_atom_Å": 0.23, "wavenumbers_cm-1": "399i 229 334 377 482 510 547 632 714 814 906 1009 1247 3025 3075", "structure_Å": "C1 0.00 0.00 1.36; C2 -1.03 0.88 1.72; H3 -1.55 0.91 2.68; C4 0.00 2.57 1.45; H5 0.06 2.89 2.50; Ir(s) -1.54 -0.51 0.13; Ir(s) 1.37 -0.44 0.15; Ir(s) -1.51 2.36 0.19; Ir(s) 1.37 2.34 0.09"}}, "run_times": ["a search for a fragment's poses with the learned potential PET-MAD (85 atoms): 456 s on 16 vCPUs (Intel Xeon).", "a search for a step's saddles with the learned potential PET-MAD (85 atoms): 901 s on 16 vCPUs (Intel Xeon).", "rev-vdW-DF2 search for a saddle and its ends in our DFT code, with the learned potential PET-MAD choosing the steps, 2 runs (85 atoms): 381 to 1,357 s each on 16 vCPUs (AMD EPYC).", "rev-vdW-DF2 relaxation of a slab in our DFT code (80 atoms): 58 s on 16 vCPUs (Intel Xeon).", "rev-vdW-DF2 single point on a slab in our DFT code, with a search for lower electronic states, 3 runs (80 to 85 atoms): 29 to 987 s each on 16 vCPUs (AMD EPYC, Intel Xeon).", "r²SCAN+rVV10 single point on a slab in our DFT code, with a search for lower electronic states, 2 runs (80 to 85 atoms): 193 to 435 s each on 16 vCPUs (AMD EPYC, Intel Xeon).", "optB88-vdW single point on a slab in our DFT code, with a search for lower electronic states, 2 runs (80 to 85 atoms): 49 to 176 s each on 16 vCPUs (AMD EPYC, Intel Xeon).", "RPBE single point on a slab in our DFT code, with a search for lower electronic states, 2 runs (80 to 85 atoms): 50 to 56 s each on 16 vCPUs (AMD EPYC).", "searches for saddles and their ends with a learned potential, and not DFT (85 atoms): 19 s on one shared H100.", "rev-vdW-DF2 force constants of an adsorbate by finite differences in our DFT code (85 atoms): 2,215 s on 16 vCPUs (Intel Xeon)."]}